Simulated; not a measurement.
{"formula": "La4N2Se3", "space_group": "C2/c", "property": "self-trapping of a carrier as a small polaron", "of": {"carrier": "electron"}, "method": {"name": "r²SCAN+rVV10 supercell at one k-point, searched from several distortions in PBEsol, with the carrier's self-interaction avoided by taking its energy from an orbital of the distorted, neutral cell and its forces from a run with a twentieth of it", "program": "VASP 6.6.1, with our DFT code for the permittivities", "known_error": "In 34 cases in oxides and halides, of which only three were free holes, it agreed with measurement on whether a carrier traps itself."}, "notes": ["Only a few of the crystal's bonds and sites were distorted, so a trap elsewhere isn't ruled out.", "The remaining notes are on the crystal's structure and ground state.", "The gap in r²SCAN+rVV10 is typically 20 to 30% too narrow, by our tests."], "caution": "Some of these results are doubtful; see the notes after them.", "structure": {"cell": {"a": 13.347, "b": 10.342, "c": 6.57, "beta": 89.96}, "sites": [["La", "8f", 0.1255, 0.1816, 0.0295], ["La", "8f", 0.1647, 0.422, 0.5741], ["N", "8f", 0.2058, 0.3745, 0.9164], ["Se", "4e", 0, 0.4031, 0.25], ["Se", "8f", 0.1162, 0.1308, 0.5356]], "relaxed_in": "r²SCAN+rVV10", "starting_structure": "a calculated one from the Materials Project"}, "values": {"trapping_energy_eV": 0.0}, "ground_state": {"method": "r²SCAN+rVV10", "program": "our DFT code", "energy_above_hull_meV_per_atom": 0, "magnetic_order": "none"}, "notes_on_the_results": {"notes": ["The supercell has 54 atoms, and its images lie 10.3 Å apart. In that cell, at one mean-value k-point, away from Γ, VASP relaxed three starting distortions with PBEsol, in which none bound the electron, and then the likeliest of them with r²SCAN+rVV10. In r²SCAN+rVV10, at that k-point, the undistorted cell's lowest empty orbital is 84% on La, 10% on Se and 5% on N, counting only what lies within spheres about the atoms, which would miss much of it if it is s-like.", "No self-trapped electron was found. From the likeliest starting structure it spread too far to count as localised in both functionals, even when the forces that it exerts on the atoms were artificially increased. So the trapping energy is given as 0. A large polaron, wider than the cell, isn't ruled out.", "A starting distortion around a single atom was calculated for La, and for no other element. Much of the conduction-band bottom lies on La, whose 4f levels r²SCAN+rVV10 puts too low, so the result is less certain than usual.", "Another form of this crystal is 2 meV per atom lower, so this one may be unstable to a distortion that this supercell can't hold."]}, "run_times": {"this_property": ["Our DFT code, r²SCAN single point (18 atoms, 24 k-points): 17 s on 4 vCPUs (AMD EPYC).", "Our DFT code, r²SCAN single point (18 atoms, 90 k-points): 15 s on 16 vCPUs (AMD EPYC).", "Our DFT code, r²SCAN single point with band energies, 3 runs (18 atoms, 24 k-points): from 12 s (bands at 63 k-points) to 19 s (bands at 66 k-points) on 16 vCPUs, summing to 46 s.", "Our DFT code, r²SCAN single point with band energies (18 atoms, 24 k-points, bands at 15 k-points): 21 s on 4 vCPUs (AMD EPYC).", "Our DFT code, r²SCAN DFPT Γ-point phonons, permittivity and Born charges with their ground state (18 atoms, 32 k-points, further k-points of its own for the field's response): 83 s on 16 vCPUs (AMD EPYC)."]}}